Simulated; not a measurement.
{"formula": "Sc2AlMoO6", "space_group": "R3", "property": "infrared spectrum", "method": {"name": "r²SCAN+U (U = 2.7 eV on Mo), from the harmonic vibrations at Γ and the Born charges, with those charges from Berry phases, and with the electronic permittivity in HSE06", "program": "our DFT code", "known_error": "In our tests of r²SCAN on 200 measured infrared and Raman lines of 41 crystals, half of the frequencies were within 1.6% and nine in ten within 7%, soft ones worst, but no intensity was compared with a measurement; none of those tests was on a magnet."}, "notes": ["In our tests HSE06's electronic permittivity was 5% below the measured one in MnO, and 7 to 25% below PBEsol+U's in four oxides.", "By symmetry, the optical modes are 9A + 9E, seen in both Raman and infrared spectra.", "Only a few kinds of bond are examined in naming a mode's motion, so it may also stretch others.", "The magnetic order has less symmetry than the atoms, and the modes are averaged over its domains, so any splitting that it causes is left out.", "The lines are at their harmonic, transverse frequencies. Stability away from Γ wasn't calculated. Intensities are areas, averaged over directions and for a mole of the formula as it's written. A relative one has the largest as 100. Brackets give the direction of the field that is absorbed. Only the main shares of the kinetic energy are given.", "The remaining notes are on the crystal's structure and ground state.", "In r²SCAN+U, our DFT code puts Mo₂O₃, of which our lists have no measured sample, 0.2 eV per Mo below a mixture of Mo and MoO₂, with the metal at its fitted energy. VASP, whose U acts on other orbitals, puts it 0.1 eV above. So the energy of a reaction in which trivalent Mo changes its valence is unsure by a few tenths of an eV per Mo, which can bear on the energy above the hull.", "The gap in r²SCAN+U may be too narrow, but a U on Mo or W can also open a gap in a crystal that is really a metal.", "r²SCAN+U can choose the wrong magnetic order, or give one to a crystal that really has none."], "structure": {"cell": {"a": 5.21, "c": 13.876}, "sites": [["Sc", "3a", 0, 0, 0], ["Sc", "3a", 0, 0, 0.5], ["Al", "3a", 0, 0, 0.2084], ["Mo", "3a", 0, 0, 0.7087], ["O", "9b", 0.0342, 0.3341, 0.2748], ["O", "9b", 0.0517, 0.6756, 0.782]], "relaxed_in": "r²SCAN+U (U = 2.7 eV on Mo)", "starting_structure": "a calculated one from the Alexandria database"}, "values": {"infrared_active_lines": 18, "strongest_line_cm-1": 439, "its_intensity_km_per_mol": 3422, "total_intensity_km_per_mol": 10033, "highest_polar_longitudinal_frequency_cm-1": 749, "lines": [{"frequency_cm-1": 212, "symmetry": "A (∥ c)", "relative_intensity": 0, "raman_active": true, "kinetic_energy": "Sc 54%, Mo 34%"}, {"frequency_cm-1": 253, "symmetry": "E (⊥ c)", "relative_intensity": 6, "raman_active": true, "kinetic_energy": "Sc 52%, Mo 42%"}, {"frequency_cm-1": 264, "symmetry": "A (∥ c)", "relative_intensity": 13, "raman_active": true, "kinetic_energy": "Sc 73%"}, {"frequency_cm-1": 278, "symmetry": "E (⊥ c)", "relative_intensity": 6, "raman_active": true, "kinetic_energy": "Sc 48%, O 39%"}, {"frequency_cm-1": 311, "symmetry": "E (⊥ c)", "relative_intensity": 7, "raman_active": true, "kinetic_energy": "O 66%, Sc 29%"}, {"frequency_cm-1": 334, "symmetry": "A (∥ c)", "relative_intensity": 29, "raman_active": true, "kinetic_energy": "O 62%, Sc 18%, Mo 16%"}, {"frequency_cm-1": 346, "symmetry": "E (⊥ c)", "relative_intensity": 21, "raman_active": true, "kinetic_energy": "O 76%"}, {"frequency_cm-1": 403, "symmetry": "A (∥ c)", "relative_intensity": 0, "raman_active": true, "kinetic_energy": "O 80%"}, {"frequency_cm-1": 404, "symmetry": "E (⊥ c)", "relative_intensity": 8, "raman_active": true, "kinetic_energy": "Al 50%, O 40%", "motion": "stretches Al–O"}, {"frequency_cm-1": 435, "symmetry": "A (∥ c)", "relative_intensity": 3, "raman_active": true, "kinetic_energy": "Al 43%, O 40%, Sc 16%"}, {"frequency_cm-1": 439, "symmetry": "E (⊥ c)", "relative_intensity": 100, "raman_active": true, "kinetic_energy": "O 83%"}, {"frequency_cm-1": 463, "symmetry": "A (∥ c)", "relative_intensity": 31, "raman_active": true, "kinetic_energy": "O 78%, Al 17%"}, {"frequency_cm-1": 483, "symmetry": "E (⊥ c)", "relative_intensity": 32, "raman_active": true, "kinetic_energy": "O 70%, Al 23%"}, {"frequency_cm-1": 524, "symmetry": "A (∥ c)", "relative_intensity": 15, "raman_active": true, "kinetic_energy": "O 93%"}, {"frequency_cm-1": 546, "symmetry": "E (⊥ c)", "relative_intensity": 19, "raman_active": true, "kinetic_energy": "O 93%"}, {"frequency_cm-1": 595, "symmetry": "E (⊥ c)", "relative_intensity": 2, "raman_active": true, "kinetic_energy": "O 97%"}, {"frequency_cm-1": 622, "symmetry": "A (∥ c)", "relative_intensity": 0, "raman_active": true, "kinetic_energy": "O 99%"}, {"frequency_cm-1": 682, "symmetry": "A (∥ c)", "relative_intensity": 0, "raman_active": true, "kinetic_energy": "O 100%"}]}, "ground_state": {"method": "r²SCAN+U", "program": "our DFT code", "energy_above_hull_meV_per_atom": 58, "magnetic_order": "antiferromagnetic"}, "notes_on_the_results": {"notes": ["The Born charges, as means over directions and each element's atoms, are 3.96 for Sc, 3.34 for Al, 2.88 for Mo and −2.36 for O. A line's dipole needn't follow from the mean Born charges, since their principal values run from −3.16 to −1.54 for O."]}, "run_times": {"this_property": ["Our DFT code, r²SCAN+U finite-difference Γ-point phonons with their ground state (20 atoms, 48 k-points, spin-polarised): 11 min on 16 vCPUs (Intel Xeon).", "Our DFT code, r²SCAN+U single point with Berry-phase polarisation, 61 runs (20 atoms, 60 k-points, spin-polarised): 11 to 53 s each on 16 vCPUs, summing to 24 min.", "Our DFT code, HSE06 single point (20 atoms, 12 k-points, spin-polarised): 26 s on 16 vCPUs (Intel Xeon).", "Our DFT code, HSE06 DFPT permittivity and Born charges with their ground state (20 atoms, 12 k-points, further k-points of its own for the field's response, spin-polarised): 3.3 min on 16 vCPUs (Intel Xeon).", "Together these used 10 vCPU-hours."]}}